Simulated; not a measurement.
{"formula": "Mg2InTaO6", "space_group": "R3", "property": "orbital make-up of the electronic states", "method": {"name": "r²SCAN, with Löwdin's projections of the states", "program": "our DFT code", "known_error": "In our tests on 61 crystals, our DFT code and VASP agreed within 0.05 eV on a centre and 1 point on a share nine times in ten, but another choice of orbitals often changes a share by 10 to 60% of itself, and typically moves a centre by 0.1 eV, or by 0.3 for an early metal's d and 0.7 for a metal's p."}, "notes": ["Our DFT code projects the states on free atoms' orbitals, made orthogonal by Löwdin's method, and our own script averages over energy, so counts and shares are approximate.", "A shell's centre is the mean energy of the middle 80% of its filled states, over all its element's atoms, and its marks are the means around their 10% and 90% points. Its count includes its share of the bonds, so a formally empty shell has one too.", "What a shell has below the lowest energy that is counted, as in the 2s bands of N, O and F, is left out, so its count can be short.", "Energies are from the valence-band top, and states are counted down to −12 eV, or −17 for In 5s. A shell may have gaps between its marks, so its centre is a mean and needn't be a level. Weight in a distant band can pull a mark far out, and the centre too.", "The shares of the highest filled and the lowest empty state are means over any states that are degenerate with them. Those within 0.3 eV can differ, since a flatter band nearby can outweigh that state.", "The rest of the states lies in shells that aren't named, such as most elements' outer s, or in no orbital, as between the atoms. Most metals' empty p shells aren't projected on, so their neighbours' counts and shares take in part of that weight.", "These states are calculated without spin–orbit coupling, which would split In 5p and Ta 5d.", "The remaining notes are on the crystal's structure and ground state.", "In a wide-gap oxide of Ti, V, Nb, Ta, Mo or W, the gap in r²SCAN is typically 0 to 15% below the measured edge of absorption, by our tests."], "structure": {"cell": {"a": 5.241, "c": 14.131}, "sites": [["Mg", "3a", 0, 0, 0], ["Mg", "3a", 0, 0, 0.5003], ["In", "3a", 0, 0, 0.2135], ["Ta", "3a", 0, 0, 0.7071], ["O", "9b", 0.009, 0.7143, 0.6087], ["O", "9b", 0.0275, 0.3421, 0.7699]], "relaxed_in": "r²SCAN", "starting_structure": "a calculated one, made by putting other elements into a structure from the Materials Project or the Crystallography Open Database and relaxing it with the learned potential PET-OMat"}, "values": {"filled_shells": {"In 5s": {"electrons_per_atom": 0.5, "centre_eV": -4.9, "lower_mark_eV": -6.2, "upper_mark_eV": -2.3}, "In 5p": {"electrons_per_atom": 0.7, "centre_eV": -3.24, "lower_mark_eV": -4.5, "upper_mark_eV": -1.2}, "Ta 5d": {"electrons_per_atom": 2.3, "centre_eV": -3.47, "lower_mark_eV": -4.7, "upper_mark_eV": -1.7}, "O 2p": {"electrons_per_atom": 5.1, "centre_eV": -1.94, "lower_mark_eV": -4.2, "upper_mark_eV": -0.4}}, "shares_within_0.3_eV_of_the_valence_band_top_percent": {"O 2p": 96, "Ta 5d": 1, "the rest": 3}, "shares_within_0.3_eV_of_the_conduction_band_bottom_percent": {"Ta 5d": 57, "In 5s": 20, "O 2p": 14, "In 5p": 1, "the rest": 8}, "shares_of_the_highest_filled_state_percent": {"O 2p": 97, "the rest": 3}, "shares_of_the_lowest_empty_state_percent": {"Ta 5d": 56, "In 5s": 24, "O 2p": 11, "In 5p": 1, "the rest": 8}}, "ground_state": {"method": "r²SCAN", "program": "our DFT code", "energy_above_hull_meV_per_atom": 21, "magnetic_order": "none"}, "run_times": {"this_property": ["Our DFT code, r²SCAN single point with density of states (10 atoms, 6×6×6 k-mesh, 13×13×13 k-mesh for the density of states): 18 s on 16 vCPUs (AMD EPYC)."]}}